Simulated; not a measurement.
{"series": "Guests making the same hops into vacancies of amorphous Ni₅₀Zr₅₀, in which only the guest changes", "guest": "Mg", "host": "amorphous Ni₅₀Zr₅₀", "what": "One Mg atom on a site of Ni or Zr, hopping into a vacancy of that site's element beside it. A real glass needn't diffuse by vacancies, which can close up, above all when it's warm.", "method": "Plane-wave PAW DFT in our DFT code, in neutral cells at the host's own lattice, with a Gaussian smearing of 0.1 eV and no vibrational terms. r²SCAN relaxed the atoms to about 0.025 eV/Å, and ran climbing-image elastic bands to 0.06, at the one k-point (¼, ¼, ¼) and without the program's default test that a top has only one unstable direction. Its energies are single points with a search for lower electronic states, on a shifted 2×2×2 mesh, with a smooth cutoff centred on 510 eV, and are extrapolated to no smearing. PBEsol and RPBE have the same structures, scaled to the host's volume in that functional, with no relaxation or search of their own, so a very low barrier can come out negative. They start from r²SCAN's state, or for a foreign guest from V to Ni afresh, with a moment on it.", "search": "The learned potential PET-MAD-S 1.6 tried 96 random vacancies, each with up to three of its nearest like atoms. 54 stayed open at both ends of a hop with a barrier, and each took its easiest such hop. r²SCAN ran 12 of them for the host's own atom, and these are among those that it confirmed. So they aren't a fair sample of all its sites, and probably favour that atom over a guest. A guest starts from that atom's band. The potential also relaxed three bowed paths for it, and r²SCAN ran the lowest that went another way, if that was about as low. Other neighbours' hops, and the vacancy's way back round the guest, weren't tried.", "definitions": "The substitution energy is that of exchanging a host atom for the guest, with both elements as reservoirs. It and the binding count from any lower state to which the host relaxed once its atom was put back (host_settled_by_eV). A vacancy's formation energy is against its own element too. The binding is positive where the guest makes the vacancy cheaper to form. The barrier is the path's top over its start. The activation over the host's own atom is the guest's barrier, less that atom's on the same hop and less the binding. An element's reference is its crystal, relaxed in each functional: hexagonal close-packed Mg; face-centred cubic Ni (μB an atom: 0.7 in r²SCAN, 0.6 in PBEsol, 0.7 in RPBE); hexagonal close-packed Zr. A rate is (kT/h) exp(−barrier/kT), with that prefactor assumed, for a guest that is already at the start. It ignores the hop back, and so is no rate of diffusion. Neighbours lie within 0.45 Å of the sum of the two covalent radii. Charges and volumes are Bader's, and are null where the program warned of unstable basins at or beside the guest, and for Be, whose charges proved erratic. Moments are Hirshfeld's, and in a host that is otherwise no magnet a small one on the cell alone may be an artefact. atoms_near lists those within 3.6 Å of the guest, by their x, y and z from it in Å. band is at the one k-point, and gives each image's distance of the guest from its start in Å, and its energy in eV. Of the other bands, an unfinished one was usually stopped as too high, so its top is no saddle, and one to no well ends under 0.05 eV below its top. band's_warnings are the program's own codes. estimated_change_at_a_relaxed_volume_eV comes from the pressures and the bulk modulus, and isn't included in any value.", "lab_check": "This missed its check. In 14 cases in glasses of metals alone, changes between guests in the main method's mean activation over the host's own atom were set against those in measured activation energies of diffusion (Hahn et al., 1987; Dörner and Mehrer, 1991; Sharma et al., 1994; Faupel et al., 2003). They were off by a mean of 0.28 eV, or 99% of their measured size, and 3 of the 6 over 0.3 eV had the right sign. No barrier, binding, substitution energy or vacancy's energy was checked by itself.", "known_errors": "Sites differ, and one guest's barriers in one host scatter by a median 60% of their mean. A missed path leaves a barrier too high. Twice as many bowed paths from another seed moved 48 barriers by a mean of 0.000 eV (0.0% of their mean size). Going from the one k-point to the mesh moved 1309 barriers of voids and vacancies by a mean of 0.05 eV (5% of their mean size), and a 3×3×3 mesh then moved 16 voids' barriers by a mean of 0.02 eV (1% of their mean size). VASP's r²SCAN, on the same structures, differed from 23 barriers by a mean of 0.005 eV (0.5% of their mean size). The test of a top's order left 13 voids' barriers unchanged, 12 of them in metallic glasses. Three more, in trial cells of nitrides, gave no comparison, as the repeat found a lower start. No larger cell was tried.", "the_host": {"cells": "3 periodic cells with no surface, chosen from four or five for a low energy and no strong Bragg peak, though so small a cell can be partly ordered or demixed. Learned potentials quenched them from the melt (NEP89, under 1 GPa, at about 1, 20 and 30 K/ps). The learned PET-MAD-S 1.6 annealed each briefly and kept whichever of 380 or more local disturbances, swaps of unlike atoms among them, lowered it, and r²SCAN relaxed it to about zero stress. Such a glass can still settle further, and a deposited film can be more porous, less pure or crystalline.", "atoms_in_a_cell": {"Ni": 50, "Zr": 50}, "in_r²SCAN_without_spin": {"density_g_cm3": 7.52, "one_cell's_rough_bulk_modulus_GPa": 140, "states_at_the_Fermi_level_per_eV_and_atom": 0.84, "mean_Bader_charges_e": {"Ni": -1.28, "Zr": 1.28}}}, "over_the_hops": {"on_Ni_sites": {"substitution_energy_eV": {"count": 2, "mean": {"r²SCAN": 1.98, "PBEsol": 1.96, "RPBE": 1.89}, "r²SCAN's_range": [1.8, 2.17], "r²SCAN's_standard_error": 0.19, "methods'_agreement_beyond_0.05_eV": {"on_each_member's_sign": {"agree": 2, "disagree": 0}, "on_each_pair's_order": {"agree": 1, "disagree": 0}}}, "binding_to_the_vacancy_eV": {"count": 1, "mean": {"r²SCAN": 0.26, "PBEsol": 0.25, "RPBE": 0.19}, "methods'_agreement_beyond_0.05_eV": {"on_each_member's_sign": {"agree": 1, "disagree": 0}}}, "barrier_eV": {"count": 1, "mean": {"r²SCAN": 0.25, "PBEsol": 0.31, "RPBE": 0.24}, "methods'_agreement_beyond_0.05_eV": {"on_each_member's_sign": {"agree": 1, "disagree": 0}}}, "activation_over_the_host's_own_atom_eV": {"count": 1, "mean": {"r²SCAN": -0.61, "PBEsol": -0.52, "RPBE": -0.52}, "methods'_agreement_beyond_0.05_eV": {"on_each_member's_sign": {"agree": 1, "disagree": 0}}}}, "on_Zr_sites": {"substitution_energy_eV": {"count": 2, "mean": {"r²SCAN": 0.36, "PBEsol": 0.39, "RPBE": 0.31}, "r²SCAN's_range": [0.33, 0.4], "r²SCAN's_standard_error": 0.04, "methods'_agreement_beyond_0.05_eV": {"on_each_member's_sign": {"agree": 2, "disagree": 0}, "on_each_pair's_order": {"agree": 1, "disagree": 0}}}, "binding_to_the_vacancy_eV": {"count": 2, "mean": {"r²SCAN": -0.05, "PBEsol": 0.0, "RPBE": 0.01}, "r²SCAN's_range": [-0.12, 0.02], "r²SCAN's_standard_error": 0.07, "methods'_agreement_beyond_0.05_eV": {"on_each_member's_sign": {"agree": 1, "disagree": 0, "too_close_to_tell": 1}, "on_each_pair's_order": {"agree": 1, "disagree": 0}}}, "barrier_eV": {"count": 2, "mean": {"r²SCAN": 0.17, "PBEsol": 0.19, "RPBE": 0.2}, "r²SCAN's_range": [0.06, 0.28], "r²SCAN's_standard_error": 0.11, "methods'_agreement_beyond_0.05_eV": {"on_each_member's_sign": {"agree": 2, "disagree": 0}, "on_each_pair's_order": {"agree": 1, "disagree": 0}}}, "activation_over_the_host's_own_atom_eV": {"count": 2, "mean": {"r²SCAN": 0.07, "PBEsol": 0.01, "RPBE": 0.02}, "r²SCAN's_range": [0.04, 0.1], "r²SCAN's_standard_error": 0.03, "methods'_agreement_beyond_0.05_eV": {"on_each_member's_sign": {"agree": 0, "disagree": 0, "too_close_to_tell": 2}, "on_each_pair's_order": {"agree": 0, "disagree": 0, "too_close_to_tell": 1}}}}}, "hops": [{"hop": 1, "cell": 1, "between_sites_of": "Ni", "no_barrier": "From both sites the guest relaxed to within 1 Å of one place, so it makes no hop between them.", "no_binding": "The guest's places with and without the vacancy are 1.2 Å apart, so the difference between two sites might count as binding.", "doubts": ["At the start, the guest lies over 1 Å from its place in the hop of the host's own atom."], "substitution_energy_eV": {"r²SCAN": 1.8, "PBEsol": 1.82, "RPBE": 1.76}, "barrier_of_the_host's_own_atom_eV": {"r²SCAN": 0.18, "PBEsol": 0.24, "RPBE": 0.22}, "vacancy's_formation_energy_with_no_guest_eV": {"r²SCAN": 1.71, "PBEsol": 1.78, "RPBE": 1.68}, "in_r²SCAN": {"with_no_vacancy": {"distance_from_the_site_Å": 0.4, "neighbours": {"Ni": {"count": 3, "shortest_Å": 2.41, "mean_Å": 2.62}, "Zr": {"count": 8, "shortest_Å": 2.79, "mean_Å": 3.07}}, "charge_e": 1.32, "volume_Å³": 7.0, "moment_μB": 0.0}, "at_the_start": {"neighbours": {"Ni": {"count": 3, "shortest_Å": 2.69, "mean_Å": 2.84}, "Zr": {"count": 7, "shortest_Å": 2.93, "mean_Å": 3.13}}, "charge_e": 1.35, "volume_Å³": 7.6, "moment_μB": 0.0, "atoms_near": "Ni -0.83 -2.39 0.91; Ni 0.17 2.51 1.20; Zr -0.42 -0.52 2.85; Zr 2.11 2.01 -0.39; Zr -0.93 -2.09 -1.89; Ni 1.89 0.96 2.16; Zr 0.21 0.89 -2.94; Zr -2.33 1.89 0.98; Zr 3.24 -0.90 0.43; Zr -3.36 -0.90 0.40"}}}, {"hop": 2, "cell": 1, "between_sites_of": "Zr", "barrier_eV": {"r²SCAN": 0.28, "PBEsol": 0.3, "RPBE": 0.29}, "end_over_start_eV": {"r²SCAN": -0.43, "PBEsol": -0.5, "RPBE": -0.46}, "substitution_energy_eV": {"r²SCAN": 0.33, "PBEsol": 0.32, "RPBE": 0.26}, "binding_to_the_vacancy_eV": {"r²SCAN": 0.02, "PBEsol": 0.1, "RPBE": 0.1}, "activation_over_the_host's_own_atom_eV": {"r²SCAN": 0.1, "PBEsol": 0.05, "RPBE": 0.02}, "barrier_of_the_host's_own_atom_eV": {"r²SCAN": 0.15, "PBEsol": 0.15, "RPBE": 0.18}, "vacancy's_formation_energy_with_no_guest_eV": {"r²SCAN": 2.95, "PBEsol": 3.17, "RPBE": 2.8}, "log10_of_the_hop's_rate_per_s": {"100 °C": {"r²SCAN": 9.1, "PBEsol": 8.9, "RPBE": 9.0, "spread": 0.2}, "400 °C": {"r²SCAN": 11.1, "PBEsol": 10.9, "RPBE": 11.0, "spread": 0.2}}, "in_r²SCAN": {"with_no_vacancy": {"distance_from_the_site_Å": 0.0, "neighbours": {"Ni": {"count": 5, "shortest_Å": 2.55, "mean_Å": 2.74}, "Zr": {"count": 8, "shortest_Å": 3.09, "mean_Å": 3.22}}, "charge_e": 1.51, "volume_Å³": 6.2, "moment_μB": 0.0}, "at_the_start": {"neighbours": {"Ni": {"count": 5, "shortest_Å": 2.53, "mean_Å": 2.73}, "Zr": {"count": 7, "shortest_Å": 3.04, "mean_Å": 3.22}}, "charge_e": 1.49, "volume_Å³": 6.7, "moment_μB": 0.0, "atoms_near": "Ni 2.31 0.41 0.93; Ni -2.52 0.05 -0.51; Ni 1.17 2.28 -0.69; Ni 0.90 -1.94 -1.85; Zr -1.68 -2.08 -1.43; Zr -1.54 2.63 -0.40; Ni -0.02 -3.05 0.45; Zr -1.90 -1.92 1.70; Zr 2.40 -2.13 0.43; Zr 2.65 0.22 -1.87; Zr 0.87 -0.24 3.20; Ni -1.63 2.08 2.12; Zr 1.02 2.71 1.80"}, "at_the_top": {"neighbours": {"Ni": {"count": 4, "shortest_Å": 2.5, "mean_Å": 2.66}, "Zr": {"count": 4, "shortest_Å": 2.97, "mean_Å": 3.13}}, "charge_e": 1.47, "volume_Å³": 7.5, "moment_μB": 0.0, "atoms_near": "Ni 1.26 2.08 0.57; Ni -2.43 -0.23 0.72; Ni 0.97 -2.29 -0.68; Zr 2.88 -0.08 -0.71; Zr -1.68 -2.48 -0.15; Ni 2.22 0.14 2.04; Zr -1.53 2.44 0.98; Zr -2.80 1.17 -1.75"}, "moving_most_across_the_top": "the guest", "at_the_end": {"neighbours": {"Ni": {"count": 5, "shortest_Å": 2.63, "mean_Å": 2.87}, "Zr": {"count": 6, "shortest_Å": 3.16, "mean_Å": 3.26}}, "charge_e": 1.48, "volume_Å³": 7.2, "moment_μB": 0.0}, "jump_Å": 3.01, "neighbours_left_behind": 8, "other_atoms_that_moved_over_1_Å": [], "band": [[0.0, 0.0], [0.2, 0.03], [0.6, 0.15], [1.2, 0.29], [2.0, 0.08], [2.4, -0.2], [2.8, -0.39], [3.0, -0.45]], "moved_with_spin": false, "rise_in_the_cell's_pressure_from_start_to_top_GPa": 0.04, "estimated_change_at_a_relaxed_volume_eV": {"barrier": 0.0}}}, {"hop": 3, "cell": 2, "between_sites_of": "Zr", "barrier_eV": {"r²SCAN": 0.06, "PBEsol": 0.08, "RPBE": 0.12}, "end_over_start_eV": {"r²SCAN": -0.28, "PBEsol": -0.23, "RPBE": -0.16}, "substitution_energy_eV": {"r²SCAN": 0.4, "PBEsol": 0.47, "RPBE": 0.36}, "binding_to_the_vacancy_eV": {"r²SCAN": -0.12, "PBEsol": -0.09, "RPBE": -0.07}, "activation_over_the_host's_own_atom_eV": {"r²SCAN": 0.04, "PBEsol": -0.02, "RPBE": 0.03}, "barrier_of_the_host's_own_atom_eV": {"r²SCAN": 0.14, "PBEsol": 0.2, "RPBE": 0.16}, "vacancy's_formation_energy_with_no_guest_eV": {"r²SCAN": 1.67, "PBEsol": 1.68, "RPBE": 1.5}, "log10_of_the_hop's_rate_per_s": {"100 °C": {"r²SCAN": 12.1, "PBEsol": 11.7, "RPBE": 11.3, "spread": 0.8}, "400 °C": {"r²SCAN": 12.7, "PBEsol": 12.5, "RPBE": 12.3, "spread": 0.4}}, "in_r²SCAN": {"with_no_vacancy": {"distance_from_the_site_Å": 0.1, "neighbours": {"Ni": {"count": 6, "shortest_Å": 2.6, "mean_Å": 2.71}, "Zr": {"count": 6, "shortest_Å": 2.87, "mean_Å": 3.06}}, "charge_e": 1.5, "volume_Å³": 5.8, "moment_μB": 0.0}, "at_the_start": {"neighbours": {"Ni": {"count": 5, "shortest_Å": 2.49, "mean_Å": 2.69}, "Zr": {"count": 5, "shortest_Å": 2.84, "mean_Å": 3.05}}, "charge_e": 1.49, "volume_Å³": 6.2, "moment_μB": 0.0, "atoms_near": "Ni 0.82 -1.84 1.48; Ni 2.04 0.51 1.66; Ni 0.46 2.05 -1.71; Ni 2.48 0.79 -0.94; Ni -1.51 -2.24 -0.64; Zr 0.64 2.55 1.08; Zr 0.96 -2.25 -1.68; Zr -1.73 -0.02 -2.46; Zr -2.96 -0.50 0.70; Ni -1.83 1.57 2.07; Ni 0.95 -0.03 -3.10; Zr -2.25 2.45 -0.33"}, "at_the_top": {"neighbours": {"Ni": {"count": 4, "shortest_Å": 2.39, "mean_Å": 2.61}, "Zr": {"count": 7, "shortest_Å": 2.88, "mean_Å": 3.28}}, "charge_e": 1.5, "volume_Å³": 6.5, "moment_μB": 0.0, "atoms_near": "Ni 1.39 -1.83 0.62; Ni 2.44 0.59 0.78; Ni -1.56 1.77 1.24; Ni -1.23 -1.96 -1.46; Zr -2.86 -0.25 -0.25; Zr 1.12 2.66 0.07; Ni 2.60 0.73 -1.83; Zr 1.32 -1.90 -2.33; Zr -1.14 0.31 -3.10; Zr -1.87 2.68 -1.10; Ni 0.80 2.26 -2.61; Zr -0.43 -3.52 0.36"}, "moving_most_across_the_top": "the guest", "at_the_end": {"neighbours": {"Ni": {"count": 5, "shortest_Å": 2.4, "mean_Å": 2.66}, "Zr": {"count": 6, "shortest_Å": 2.93, "mean_Å": 3.19}}, "charge_e": 1.5, "volume_Å³": 6.4, "moment_μB": 0.0}, "jump_Å": 2.3, "neighbours_left_behind": 6, "other_atoms_that_moved_over_1_Å": [], "band": [[0.0, 0.0], [0.3, 0.02], [0.6, 0.07], [1.0, 0.11], [1.4, 0.06], [1.7, -0.03], [2.0, -0.16], [2.3, -0.2]], "moved_with_spin": false, "rise_in_the_cell's_pressure_from_start_to_top_GPa": 0.12, "estimated_change_at_a_relaxed_volume_eV": {"barrier": 0.01}}}, {"hop": 4, "cell": 3, "between_sites_of": "Ni", "barrier_eV": {"r²SCAN": 0.25, "PBEsol": 0.31, "RPBE": 0.24}, "end_over_start_eV": {"r²SCAN": -0.49, "PBEsol": -0.26, "RPBE": -0.32}, "substitution_energy_eV": {"r²SCAN": 2.17, "PBEsol": 2.1, "RPBE": 2.03}, "binding_to_the_vacancy_eV": {"r²SCAN": 0.26, "PBEsol": 0.25, "RPBE": 0.19}, "activation_over_the_host's_own_atom_eV": {"r²SCAN": -0.61, "PBEsol": -0.52, "RPBE": -0.52}, "barrier_of_the_host's_own_atom_eV": {"r²SCAN": 0.6, "PBEsol": 0.59, "RPBE": 0.57}, "vacancy's_formation_energy_with_no_guest_eV": {"r²SCAN": 1.24, "PBEsol": 1.26, "RPBE": 1.25}, "log10_of_the_hop's_rate_per_s": {"100 °C": {"r²SCAN": 9.5, "PBEsol": 8.7, "RPBE": 9.6, "spread": 0.9}, "400 °C": {"r²SCAN": 11.3, "PBEsol": 10.8, "RPBE": 11.3, "spread": 0.5}}, "host_settled_by_eV": {"r²SCAN": 0.12}, "in_r²SCAN": {"with_no_vacancy": {"distance_from_the_site_Å": 0.3, "neighbours": {"Ni": {"count": 2, "shortest_Å": 2.72, "mean_Å": 2.74}, "Zr": {"count": 8, "shortest_Å": 2.78, "mean_Å": 2.94}}, "charge_e": null, "moment_μB": 0.0}, "at_the_start": {"neighbours": {"Ni": {"count": 2, "shortest_Å": 2.87, "mean_Å": 2.88}, "Zr": {"count": 8, "shortest_Å": 2.88, "mean_Å": 2.96}}, "charge_e": 1.22, "volume_Å³": 7.9, "moment_μB": 0.0, "atoms_near": "Ni -1.11 -2.25 -1.40; Zr -0.57 2.30 -1.64; Ni 0.15 2.63 1.19; Zr -1.63 1.07 2.13; Zr 1.35 -2.57 -0.35; Zr 2.51 0.94 -1.22; Zr -2.82 -0.90 -0.09; Zr 2.06 0.83 2.05; Zr -0.84 -2.10 2.02; Zr 0.35 -0.68 -2.95; Ni -2.43 2.39 0.02"}, "at_the_top": {"neighbours": {"Zr": {"count": 9, "shortest_Å": 2.77, "mean_Å": 3.12}}, "charge_e": 1.16, "volume_Å³": 9.2, "moment_μB": 0.0, "atoms_near": "Zr 1.33 2.38 0.48; Zr -0.20 -1.56 -2.45; Zr -2.66 -1.16 0.48; Zr 1.01 -1.32 2.46; Zr -2.56 1.89 0.08; Zr 0.98 1.86 -2.50; Zr -1.52 0.64 2.86; Ni 1.31 1.27 2.79; Zr 2.96 -0.49 -1.49; Zr -0.27 -3.40 0.28; Ni 3.18 0.07 1.54; Ni -1.40 -2.24 2.42"}, "moving_most_across_the_top": "the guest", "at_the_end": {"neighbours": {"Ni": {"count": 3, "shortest_Å": 2.7, "mean_Å": 2.79}, "Zr": {"count": 10, "shortest_Å": 2.84, "mean_Å": 3.21}}, "charge_e": 1.38, "volume_Å³": 6.9, "moment_μB": 0.0}, "jump_Å": 3.94, "neighbours_left_behind": 6, "other_atoms_that_moved_over_1_Å": [], "band": [[0.0, 0.0], [0.3, 0.05], [0.8, 0.05], [1.1, 0.05], [1.4, 0.06], [2.2, 0.15], [2.8, 0.13], [3.3, -0.02], [3.8, -0.31], [3.9, -0.37]], "band's_warnings": ["neb_end_point"], "moved_with_spin": false, "rise_in_the_cell's_pressure_from_start_to_top_GPa": 0.43, "estimated_change_at_a_relaxed_volume_eV": {"barrier": -0.01}}}], "run_times": ["r²SCAN relaxations and elastic bands in our DFT code, for a hop into a vacancy, 3 runs (99 atoms): 35 to 52 s each on one H200.", "searches for lower electronic states, and single points in r²SCAN, PBEsol and RPBE, in our DFT code, 7 runs (99 to 100 atoms): 38 to 144 s each on one H200.", "a search for paths on the learned potential PET-MAD-S 1.6, 4 runs (99 atoms): 51 to 879 s each on 4 vCPUs (AMD EPYC).", "r²SCAN relaxations and elastic bands in our DFT code, for a hop into a vacancy, 5 runs (99 atoms): 18 to 58 s each on one H100.", "searches for lower electronic states, and single points in r²SCAN, PBEsol and RPBE, in our DFT code, 9 runs (99 to 100 atoms): 42 to 158 s each on one H100.", "r²SCAN relaxations in our DFT code, of a guest on the host's site, 4 runs (100 atoms): 197 to 305 s each on 8 vCPUs (AMD EPYC 9755).", "r²SCAN relaxation of an element's crystal in our DFT code, 3 runs (1 to 2 atoms): 7 to 12 s each on 8 vCPUs (AMD EPYC).", "PBEsol relaxation of an element's crystal in our DFT code, 3 runs (1 to 2 atoms): 6 to 8 s each on 8 vCPUs (AMD EPYC).", "RPBE relaxation of an element's crystal in our DFT code, 3 runs (1 to 2 atoms): 7 to 9 s each on 8 vCPUs (AMD EPYC)."]}